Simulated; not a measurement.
{"property": "core-level binding energies and their shifts (XPS)", "surface": "bare RuAl(110)", "species": "Ru(EtCp)2 (bis(ethylcyclopentadienyl)ruthenium), after a reaction on the surface. It is split into C14H17Ru (bonded to the surface's Al and Ru) and H (bonded to the surface's Ru). Within the adsorbate 2 Ru–C and 1 C–H bonds opened.", "structure_from": "r²SCAN+rVV10 in our DFT code relaxed it, after a search with a learned potential. That search was for the whole adsorbate and met this product on the way, so other products may lie lower, and the barrier to it wasn't calculated. In that functional it lies at -2.38 eV from the clean slab and the free adsorbate.", "series": ["Core levels of the products of the adsorption of compounds of Ru on bare RuAl(110), changing the ligands", "Core levels of the products of the adsorption of Ru(EtCp)2 on bare silicides and aluminides, changing the compound"], "slab": "The slab was cut from the bulk crystal, with 4 atomic layers. The lowest 2 are held at the bulk's places. Here its cell has 33 Ru, 32 Al, 14 C and 18 H in all, on 1.00 nm², which makes 1.00 of the added species per nm².", "definition": "A binding energy is the energy that takes one electron out of that atom's core shell, with the other electrons relaxed and the nuclei held, as in the main line of an X-ray photoelectron spectrum (XPS). It counts from the Fermi level. For a shift from a gas, the clean face's work function is added. A shift is this line less the other, so that a positive one is a higher binding energy. Its initial-state part is the change in the depth of the shell's Kohn–Sham level without a hole, and its final-state part is the rest, which is negative where the hole is better screened. Satellites, multiplets and vibrations are left out.", "method": "Plane-wave PAW DFT in VASP 6.6.1, in r²SCAN, RPBE and PBEsol, all on that one structure, with a cutoff of 450 eV, real-space projectors, Gaussian smearing of 0.15 eV, a Γ-centred 3×3 mesh, and the Coulomb kernel cut off across the vacuum. The PAW files are Ru, Al_GW, C and H. Each energy is the difference of two self-consistent total energies, with and without the hole (ΔSCF). The hole is spherical and has no spin, and the rest of the core is frozen. The runs have no spin. The electron goes to the Fermi level. Our own classical correction, for a charge and its mirror image with the calculated dipole, takes out the repulsion of the hole's periodic images. Charges are Bader's, from critic2, and count the hole's own. They're only a rough guide to a shift, since a hole makes its atom's basin swell, and the border between two atoms of one element moves easily. So a species' gain of Bader electrons overstates what the hole draws from the slab, most of all where its atom is bonded to the surface. A bond here is a distance within about 0.4 Å of the sum of two covalent radii.", "scale": "The calculation gives only differences, so each functional is made to match one measured line of each element, which no shift depends on: Ru 3d5/2 at 280 eV from the Fermi level in ruthenium (as given by the X-Ray Data Booklet); C 1s at 290.84 eV in CH4 gas (as given by Wang and Chong, 2025); Al 2p3/2 at 72.7 eV from the Fermi level in aluminium (as given by Preobrajenski et al., 2021).", "known_errors": "Our lab check was on faces of metals, clean and with atoms or small molecules. r²SCAN missed 19 measured shifts of the substrate's own top atoms by 0.07 eV on average, or 20% of their mean size (RPBE by 0.06 eV and PBEsol by 0.06 eV), and by 0.1 at most, and had the right sign in 15 of the 15 of 0.2 eV or more. It missed 34 binding energies by 0.20 eV on average, or 0.05% (RPBE by 0.26 eV and PBEsol by 0.27 eV), and by 0.7 at most. In a change of those from one species or surface to another it missed by 0.29 eV, or 23% of the changes' mean size. That met our own marks. It had no case like this one, with such a species on this sort of substrate, so these values' errors may be larger. A transition metal's own line in a compound is less sure: r²SCAN missed 6 measured shifts of Ti, Cr, Fe and Co between gases by 0.45 eV on average, or 18% (HSE06 by 0.30 eV). The scale of Ru and Al is set in a metallic crystal, and carries over to other materials less well. On such scales r²SCAN's binding energies of gases were off from measurements by -0.1 to +0.1 eV for Sn, -1.2 to -0.3 eV for Ti, -1.1 to -0.3 eV for Cr, +0.3 to +0.4 eV for Fe and +0.2 to +0.9 eV for Co (at most 0.3%), and no other element was tested. A distance between such a line and another element's has that error too, and shifts between like compounds should be surer. On the molecules by which we chose the PAW files, r²SCAN's shifts differed on average from those of all-electron PySCF, whose whole core relaxes, by 0.34 eV for Ru (5%; 3 molecules; 0.07 eV in the final-state part alone), 0.05 eV for C (1%; 10 molecules; 0.03 eV in the final-state part alone) and 0.15 eV for Al (6%; 6 molecules; 0.09 eV in the final-state part alone). In tests on Al, Cu or Ru, a line moved by 0.02 eV on average and 0.07 at most with the holes twice as far apart, at the same coverage (6 holes, in PBEsol); by 0.01 eV on average and 0.02 at most with a finer k-mesh (6 holes, in PBEsol); by 0.04 eV on average and 0.14 at most with a cutoff of 600 eV and exact projectors (6 holes, in r²SCAN). At the top of a tall species the holes' distance moved one by 0.11 eV. No thicker slab of a metal was tested. No shift of a surface species from a free molecule was checked against measurements, and such a one also has the error of the face's vacuum level. The lines are for this coverage, and include the field of the species in the other cells. In three PBEsol tests outside metals, a quarter of the coverage moved a line by 0.14 to 0.37 eV, or 14 to 27% of the species' change to the vacuum level. A line also depends on its structure: bonds 0.02 Å shorter moved one molecule's Hf 4f by 0.22 eV.", "not_calculated": "The lines of 2 further sorts of atom in or beside the species.", "substrate": {"about": "Its own lines are of a hole in a supercell of 128 atoms of the bulk crystal, at the slab's calculated lattice. The scales' crystals have lattices of their own, so even a pure metal's line can differ a little from the one that sets its scale.", "binding_energy_eV": {"Ru 3d5/2": {"r²SCAN": 278.67, "RPBE": 278.71, "PBEsol": 278.68}, "Al 2p3/2": {"r²SCAN": 71.62, "RPBE": 71.71, "PBEsol": 71.67}}, "clean_face's_work_function_eV": {"r²SCAN": 4.75, "RPBE": 4.58, "PBEsol": 4.8}, "work_function_with_the_species_in_r²SCAN_eV": 3.24}, "lines": [{"line": "Ru 3d5/2", "atom": "Ru1", "which_is": "Ru in C14H17Ru, bonded to 8 C, and to 2 Al and Ru of the surface", "atoms_like_it_with_itself": 1, "bond_lengths_ang": {"C": "2.11 to 2.36", "surface Al": [2.64, 2.9], "surface Ru": [3.05]}, "height_over_the_clean_face's_outermost_heavy_atom_ang": 2.3, "binding_energy_eV": {"r²SCAN": 280.02, "RPBE": 280.0, "PBEsol": 279.96}, "shifts": [{"from": "the substrate's own line", "eV": {"r²SCAN": 1.35, "RPBE": 1.3, "PBEsol": 1.28}, "initial-state_part_in_r²SCAN_eV": 1.19, "final-state_part_in_r²SCAN_eV": 0.16}, {"from": "free Ru(EtCp)2's Ru bonded to 10 C", "eV": {"r²SCAN": -0.72, "RPBE": -0.78, "PBEsol": -0.67}, "initial-state_part_in_r²SCAN_eV": 1.96, "final-state_part_in_r²SCAN_eV": -2.68}], "in_r²SCAN": {"bader_charge_without_and_with_the_hole_e": [0.15, -0.09], "species'_gain_of_bader_electrons_with_the_hole": 0.91, "correction_for_the_hole's_images_already_included_eV": 0.0}}, {"line": "C 1s", "atom": "C2", "which_is": "C in C14H17Ru, bonded to H and 2 C, and to 2 Ru of the surface", "atoms_like_it_with_itself": 1, "bond_lengths_ang": {"H": [1.21], "C": [1.47, 1.5], "surface Ru": [2.13, 2.33]}, "height_over_the_clean_face's_outermost_heavy_atom_ang": 1.8, "binding_energy_eV": {"r²SCAN": 284.63, "RPBE": 284.67, "PBEsol": 284.81}, "shifts": [{"from": "free Ru(EtCp)2's C bonded to H, 2 C and Ru (the mean of 4 such atoms, at 289.87 eV in r²SCAN)", "eV": {"r²SCAN": -0.49, "RPBE": -0.54, "PBEsol": -0.39}, "initial-state_part_in_r²SCAN_eV": 2.18, "final-state_part_in_r²SCAN_eV": -2.67}], "in_r²SCAN": {"bader_charge_without_and_with_the_hole_e": [-0.33, -1.09], "species'_gain_of_bader_electrons_with_the_hole": 0.9, "correction_for_the_hole's_images_already_included_eV": 0.0}}, {"line": "C 1s", "atom": "C3", "which_is": "C in C14H17Ru, bonded to 2 C and Ru, and to Ru of the surface", "atoms_like_it_with_itself": 1, "bond_lengths_ang": {"C": [1.44, 1.46], "Ru": [2.36], "surface Ru": [2.05]}, "height_over_the_clean_face's_outermost_heavy_atom_ang": 1.8, "binding_energy_eV": {"r²SCAN": 284.35, "RPBE": 284.37, "PBEsol": 284.54}, "shifts": [{"from": "free Ru(EtCp)2's C bonded to H, 2 C and Ru (the mean of 4 such atoms, at 289.87 eV in r²SCAN)", "eV": {"r²SCAN": -0.77, "RPBE": -0.84, "PBEsol": -0.66}, "initial-state_part_in_r²SCAN_eV": 1.85, "final-state_part_in_r²SCAN_eV": -2.62}], "in_r²SCAN": {"bader_charge_without_and_with_the_hole_e": [-0.28, -1.14], "species'_gain_of_bader_electrons_with_the_hole": 0.89, "correction_for_the_hole's_images_already_included_eV": -0.01}}, {"line": "C 1s", "atom": "C4", "which_is": "C in C14H17Ru, bonded to H and 2 C, and to Ru of the surface", "atoms_like_it_with_itself": 1, "bond_lengths_ang": {"H": [1.09], "C": [1.47, 1.47], "surface Ru": [2.12]}, "height_over_the_clean_face's_outermost_heavy_atom_ang": 2.1, "binding_energy_eV": {"r²SCAN": 283.79, "RPBE": 283.84, "PBEsol": 283.96}, "shifts": [{"from": "free Ru(EtCp)2's C bonded to H, 2 C and Ru (the mean of 4 such atoms, at 289.87 eV in r²SCAN)", "eV": {"r²SCAN": -1.34, "RPBE": -1.37, "PBEsol": -1.24}, "initial-state_part_in_r²SCAN_eV": 1.17, "final-state_part_in_r²SCAN_eV": -2.51}], "in_r²SCAN": {"bader_charge_without_and_with_the_hole_e": [-0.12, -1.14], "species'_gain_of_bader_electrons_with_the_hole": 0.89, "correction_for_the_hole's_images_already_included_eV": 0.0}}, {"line": "C 1s", "atom": "C5", "which_is": "C in C14H17Ru, bonded to H, 2 C and Ru, and to Ru of the surface", "atoms_like_it_with_itself": 1, "bond_lengths_ang": {"H": [1.12], "C": [1.43, 1.46], "Ru": [2.23], "surface Ru": [2.29]}, "height_over_the_clean_face's_outermost_heavy_atom_ang": 2.2, "binding_energy_eV": {"r²SCAN": 284.41, "RPBE": 284.43, "PBEsol": 284.55}, "shifts": [{"from": "free Ru(EtCp)2's C bonded to H, 2 C and Ru (the mean of 4 such atoms, at 289.77 eV in r²SCAN)", "eV": {"r²SCAN": -0.61, "RPBE": -0.68, "PBEsol": -0.55}, "initial-state_part_in_r²SCAN_eV": 1.91, "final-state_part_in_r²SCAN_eV": -2.52}], "in_r²SCAN": {"bader_charge_without_and_with_the_hole_e": [-0.28, -1.24], "species'_gain_of_bader_electrons_with_the_hole": 0.82, "correction_for_the_hole's_images_already_included_eV": -0.01}}, {"line": "C 1s", "atom": "C6", "which_is": "C in C14H17Ru, bonded to H, 2 C and Ru", "atoms_like_it_with_itself": 4, "bond_lengths_ang": {"H": [1.08], "C": [1.44, 1.47], "Ru": [2.27]}, "height_over_the_clean_face's_outermost_heavy_atom_ang": 3.2, "binding_energy_eV": {"r²SCAN": 284.05, "RPBE": 284.1, "PBEsol": 284.22}, "shifts": [{"from": "free Ru(EtCp)2's C bonded to H, 2 C and Ru (the weighted mean of 8 such atoms, at 289.79 eV in r²SCAN, which lie from 289.76 to 289.88)", "eV": {"r²SCAN": -0.99, "RPBE": -1.04, "PBEsol": -0.9}, "initial-state_part_in_r²SCAN_eV": 1.34, "final-state_part_in_r²SCAN_eV": -2.33}], "in_r²SCAN": {"bader_charge_without_and_with_the_hole_e": [-0.12, -1.16], "species'_gain_of_bader_electrons_with_the_hole": 0.82, "range_of_the_like_atoms'_initial-state_shifts_from_this_one_eV": [-0.08, 0.48], "correction_for_the_hole's_images_already_included_eV": -0.02}}, {"line": "C 1s", "atom": "C7", "which_is": "C in C14H17Ru, bonded to 3 C and Ru", "atoms_like_it_with_itself": 2, "bond_lengths_ang": {"C": [1.44, 1.44, 1.51], "Ru": [2.11]}, "height_over_the_clean_face's_outermost_heavy_atom_ang": 3.8, "binding_energy_eV": {"r²SCAN": 284.65, "RPBE": 284.67, "PBEsol": 284.81}, "shifts": [{"from": "free Ru(EtCp)2's C bonded to 3 C and Ru", "eV": {"r²SCAN": -0.56, "RPBE": -0.63, "PBEsol": -0.52}, "initial-state_part_in_r²SCAN_eV": 1.46, "final-state_part_in_r²SCAN_eV": -2.02}], "in_r²SCAN": {"bader_charge_without_and_with_the_hole_e": [-0.13, -1.17], "species'_gain_of_bader_electrons_with_the_hole": 0.85, "range_of_the_like_atoms'_initial-state_shifts_from_this_one_eV": [0.0, 0.3], "correction_for_the_hole's_images_already_included_eV": -0.04}}, {"line": "C 1s", "atom": "C8", "which_is": "C in C14H17Ru, bonded to 3 H and C", "atoms_like_it_with_itself": 2, "bond_lengths_ang": {"H": [1.09, 1.09, 1.09], "C": [1.53]}, "height_over_the_clean_face's_outermost_heavy_atom_ang": 4.0, "doubt": "With a hole in every cell the work function is under 2 eV, so the species probably draws too many electrons. In one such test, putting the holes twice as far apart cut those by 30%, and the line by 0.11 eV.", "binding_energy_eV": {"r²SCAN": 285.16, "RPBE": 285.17, "PBEsol": 285.1}, "shifts": [{"from": "free Ru(EtCp)2's C bonded to 3 H and C", "eV": {"r²SCAN": -0.37, "RPBE": -0.47, "PBEsol": -0.39}, "initial-state_part_in_r²SCAN_eV": 1.28, "final-state_part_in_r²SCAN_eV": -1.65}], "in_r²SCAN": {"bader_charge_without_and_with_the_hole_e": [-0.03, -1.11], "species'_gain_of_bader_electrons_with_the_hole": 0.63, "range_of_the_like_atoms'_initial-state_shifts_from_this_one_eV": [0.0, 0.31], "correction_for_the_hole's_images_already_included_eV": -0.1}}, {"line": "Ru 3d5/2", "atom": "Ru9", "which_is": "surface Ru bonded to 6 Al and 4 Ru, and to 2 C and Ru of the species", "atoms_like_it_with_itself": 1, "bond_lengths_ang": {"Al": [2.58, 2.58, 2.61, 2.61, 2.69, 2.75], "Ru": [2.96, 2.97, 3.14, 3.14], "species C": [2.12, 2.33], "species Ru": [3.05]}, "height_over_the_clean_face's_outermost_heavy_atom_ang": 0.2, "binding_energy_eV": {"r²SCAN": 279.16, "RPBE": 279.17, "PBEsol": 279.14}, "shifts": [{"from": "the substrate's own line", "eV": {"r²SCAN": 0.49, "RPBE": 0.46, "PBEsol": 0.46}, "initial-state_part_in_r²SCAN_eV": 0.47, "final-state_part_in_r²SCAN_eV": 0.02}], "in_r²SCAN": {"bader_charge_without_and_with_the_hole_e": [-1.29, -1.23], "correction_for_the_hole's_images_already_included_eV": 0.0}}, {"line": "Al 2p3/2", "atom": "Al10", "which_is": "surface Al bonded to 6 Ru and 4 Al, and to Ru of the species", "atoms_like_it_with_itself": 2, "bond_lengths_ang": {"Ru": [2.54, 2.55, 2.56, 2.58, 2.6, 2.65], "Al": [2.91, 2.96, 2.98, 2.99], "species Ru": [2.64]}, "height_over_the_clean_face's_outermost_heavy_atom_ang": 0.0, "binding_energy_eV": {"r²SCAN": 72.06, "RPBE": 72.14, "PBEsol": 72.11}, "shifts": [{"from": "the substrate's own line", "eV": {"r²SCAN": 0.45, "RPBE": 0.43, "PBEsol": 0.44}, "initial-state_part_in_r²SCAN_eV": 0.53, "final-state_part_in_r²SCAN_eV": -0.08}], "in_r²SCAN": {"bader_charge_without_and_with_the_hole_e": [1.92, 0.48], "range_of_the_like_atoms'_initial-state_shifts_from_this_one_eV": [0.0, 0.21], "correction_for_the_hole's_images_already_included_eV": 0.0}}, {"line": "Ru 3d5/2", "atom": "Ru11", "which_is": "surface Ru bonded to H, 6 Al and 4 Ru", "atoms_like_it_with_itself": 2, "bond_lengths_ang": {"H": [1.79], "Al": [2.57, 2.58, 2.58, 2.6, 2.6, 2.61], "Ru": [2.93, 3.02, 3.02, 3.06]}, "height_over_the_clean_face's_outermost_heavy_atom_ang": 0.0, "binding_energy_eV": {"r²SCAN": 278.6, "RPBE": 278.64, "PBEsol": 278.61}, "shifts": [{"from": "the substrate's own line", "eV": {"r²SCAN": -0.06, "RPBE": -0.07, "PBEsol": -0.07}, "initial-state_part_in_r²SCAN_eV": -0.02, "final-state_part_in_r²SCAN_eV": -0.04}], "in_r²SCAN": {"bader_charge_without_and_with_the_hole_e": [-1.64, -1.5], "correction_for_the_hole's_images_already_included_eV": 0.0}}, {"line": "Ru 3d5/2", "atom": "Ru12", "which_is": "surface Ru bonded to H, 6 Al and 4 Ru, and to C of the species", "atoms_like_it_with_itself": 2, "bond_lengths_ang": {"H": [2.01], "Al": [2.55, 2.56, 2.62, 2.63, 2.65, 2.65], "Ru": [3.0, 3.01, 3.02, 3.05], "species C": [2.29]}, "height_over_the_clean_face's_outermost_heavy_atom_ang": 0.1, "binding_energy_eV": {"r²SCAN": 278.85, "RPBE": 278.88, "PBEsol": 278.88}, "shifts": [{"from": "the substrate's own line", "eV": {"r²SCAN": 0.19, "RPBE": 0.17, "PBEsol": 0.19}, "initial-state_part_in_r²SCAN_eV": 0.27, "final-state_part_in_r²SCAN_eV": -0.08}], "in_r²SCAN": {"bader_charge_without_and_with_the_hole_e": [-1.44, -1.32], "range_of_the_like_atoms'_initial-state_shifts_from_this_one_eV": [0.0, 0.11], "correction_for_the_hole's_images_already_included_eV": 0.0}}], "agreement_of_the_functionals": {"shifts_whose_sign_they_agree_on": 12, "shifts_whose_sign_they_disagree_on": 0, "other_shifts_within_0.1_eV_of_zero_in_one_or_more": 1, "their_mean_span": "0.09 eV, or 14% of the shifts' mean size"}, "clean_face's_top_atoms'_binding_energies_in_r²SCAN_eV": ["Ru bonded to 6 Al and 4 Ru, 0.0 Å deep: 278.53", "Al bonded to 6 Ru and 4 Al, 0.0 Å deep: 71.71", "Al bonded to 8 Ru and 6 Al, 2.1 Å deep: 71.68", "Ru bonded to 8 Al and 6 Ru, 2.1 Å deep: 278.81"], "structure": {"about": "In Å, with z along the outward normal. The atoms with lines are numbered, and the rest of the species and the slab's nearest atoms follow.", "cell_ang": [[11.907, 0.0, 0.0], [-5.954, 8.42, 0.0], [0.0, 0.0, 24.0]], "atoms": ["Ru1 0.00 0.00 0.00", "C2 2.04 2.03 -0.55", "C3 -1.72 -1.52 -0.54", "C4 0.89 2.87 -0.19", "C5 -0.49 -2.17 -0.09", "C6 0.16 2.11 0.84", "C7 1.05 1.15 1.43", "C8 2.21 -2.60 1.64", "Ru9 0.32 2.17 -2.11", "Al10 -1.21 0.11 -2.35", "Ru11 0.26 -6.25 -2.29", "Ru12 0.31 -2.06 -2.23", "C 1.20 0.83 2.89", "C 0.25 1.61 3.80", "C 2.00 0.86 0.38", "H -0.70 2.52 1.35", "H 1.13 -0.24 3.09", "H 2.23 1.11 3.16", "H 0.40 2.68 3.69", "H 0.41 1.34 4.84", "H -0.80 1.40 3.56", "H 2.88 0.24 0.53", "H 3.10 2.62 -0.52", "H 1.02 3.94 -0.03", "C -0.19 -1.82 1.26", "C 0.77 -2.57 2.14", "C -1.18 -0.86 1.64", "C -2.07 -0.64 0.55", "H -0.02 -3.09 -0.53", "H 0.73 -2.17 3.16", "H 0.40 -3.60 2.21", "H 2.66 -1.61 1.68", "H 2.27 -2.94 0.60", "H 2.82 -3.27 2.25", "H -1.25 -0.40 2.61", "H -2.91 0.04 0.55", "H 1.79 -6.53 -1.40", "Ru 3.29 2.19 -2.27", "Ru -2.70 -2.02 -2.27", "Al -1.23 -4.16 -2.47", "Ru -2.67 0.06 -4.42", "Ru 0.31 0.02 -4.40", "Al 1.79 0.02 -2.28", "Ru -2.63 2.23 -2.29", "Al 1.79 -4.15 -2.41", "Al 1.79 -8.31 -2.39", "Al -1.12 4.30 -2.35", "Al 1.79 4.31 -2.46", "Al -1.20 -8.38 -2.35", "Al -1.18 -6.27 -4.46", "Al 1.79 -6.25 -4.41", "Al -1.18 -2.05 -4.39", "Al 1.80 -2.06 -4.42", "Al 1.76 2.15 -4.39", "Al -1.16 2.15 -4.43", "Ru 3.31 -2.08 -2.33", "Ru 0.30 -8.36 -4.45", "Ru 0.30 -4.15 -4.45", "Ru 0.29 4.27 -4.45", "Ru 0.36 -10.42 -2.37"]}, "run_times": ["the ground state of a slab in VASP, in PBEsol and then RPBE and then r²SCAN (97 atoms): 1,143 s on 16 vCPUs (AMD EPYC).", "a core hole of a slab in VASP, in PBEsol and then RPBE and then r²SCAN, 12 runs (97 atoms): 961 to 2,589 s each on 16 vCPUs (AMD EPYC)."]}